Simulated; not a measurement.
{"subject": "Segregation of Ni in place of Cu to the coincidence interface of Al-terminated θ-CuAl2(001) with O-terminated α-quartz SiO2(0001)", "series": ["Guests in place of Cu at the coincidence interface of Al-terminated θ-CuAl2(001) with O-terminated α-quartz SiO2(0001), in which the guest changes", "Ni in place of Cu at the interfaces of CuAl2 (θ phase), in which the other material or the faces that meet changes"], "method": "Plane-wave PAW r²SCAN, at a cutoff of 540 eV, with no spin–orbit coupling, zero-point energy or entropy. The periodic cell has 175 sites and one guest for every 1.08 nm² of the interface, 8.5 Å from its images. Its size is fixed, and its second interface, whose atoms are held, is 12.2 Å away across the CuAl2. The learned potential PET-MAD proposed forms at the interface from 35 starts. r²SCAN relaxed 6 of those forms, mostly the likeliest to be lowest. The perfect crystal, in a cell of 96 sites, was searched likewise. Throughout, the perfect crystal included, the guest replaces one Cu atom. It may prefer another sort of site, which isn't compared here. A guest beside a vacancy wasn't tried, and a large one may lie lower there. Nor was it tried on the sites of the SiO2 or inside that, where it may lie lower. Relaxations ran to 0.015 eV/Å, looser than the program's default, on 4 k-points with a Gaussian smearing of 0.25 eV. Each energy is a single point on 22 k-points, at a smearing of 0.15 eV, with a search for lower electronic states, extrapolated to no smearing. In those the program solves a few k-points and interpolates to the rest, which isn't its default, and the search's trials take a coarser mesh. The other cells' meshes are about as dense. The other methods are such single points on r²SCAN's lowest structures, scaled to their own volume of CuAl2: PBEsol (510 eV, lengths × 1.0011) and RPBE (510 eV, lengths × 1.0199). Neighbours are an element's atoms up to 1.25 times as far as its nearest. A Bader charge is left out where the program warned that the basins are ill-defined. A segregation energy is a form's energy less that of the guest's lowest form in the perfect crystal, so a negative one means that the interface binds it. Whether the guest would dissolve or precipitate isn't tested.", "known_errors": "In our tests on 6 cases at interfaces, twice the area moved the lowest segregation energy by 0.04 eV on average (8% of the mean size, and at most 0.11 eV), and the change in the work of separation by 0.07 eV on average (8% of the mean size, and at most 0.18 eV). Harder searches on other potentials found a form over 0.05 eV lower, in the bulk or at the interface, in none of 20 random cases, and on the faces in 4 of 20. None of those tests had a compound wire or SiO2. ", "lab_check": "Too few measurements could be compared to pass or fail our segregation energies at interfaces. Against the only one, a loosely measured enthalpy at Al's interface with Al₂O₃, r²SCAN bound the guest too weakly, by 57% of the measured size.", "clean_interface": {"method": "r²SCAN", "surface_cells_of_wire_and_partner": [3, 5], "angle_between_their_shortest_lattice_vectors_deg": 15.0, "wire_strain_percent": 0, "partner_principal_strains_percent": [3.5, -0.4], "wire_thickness_A": 12.2, "partner_thickness_A": 10.4, "wire_atoms_in_a_full_layer": 18, "wire_atoms_added_at_the_interface": 0, "wires_outer_layers": [{"atoms": 18, "spacing_from_the_partners_first_layer_A": 1.9}], "pairs_across_the_interface": {"Al-O": {"shortest_A": 1.76, "within_2.24_A": {"pairs_per_nm2": 16.7, "mean_A": 1.89}}, "Al-Si": {"shortest_A": 2.87}, "Cu-O": {"shortest_A": 3.07}, "Cu-Si": {"shortest_A": 4.09}}, "work_of_separation_J_m2": 5.77, "work_of_adhesion_against_a_perfect_face_J_m2": 5.77, "work_of_parting_one_layer_within_the_wire_J_m2": 2.42, "bonds_that_the_partners_bare_face_formed_A": {"O-O": [1.45, 1.6, 1.61, 1.61]}, "partner": "Every layer of it has distorted, by 0.38 to 1.07 Å.", "found_by": "learned potentials' searches over translations and the number of the wire's formula units, with the lowest forms relaxed in r²SCAN. The orientation and termination were chosen, and the interface was kept sharp."}, "in_the_perfect_crystal": [{"form": "in place of Cu", "r²SCAN": {"site_without_the_guest": {"neighbours": "2 Cu at a mean 2.40 Å and 8 Al at a mean 2.56 Å", "Voronoi_volume_A3": 12.1}, "guest_to_neighbours_A": {"Cu": [2.42, 2.42], "Al": [2.5, 2.5, 2.5, 2.5, 2.5, 2.5, 2.5, 2.5]}, "guest_Voronoi_volume_A3": 11.5, "largest_move_of_the_host_A": 0.06, "guest_Bader_charge_e": -2.9}}], "at_the_interface": [{"form": "in place of Cu, 2.2 Å from the plane", "such_places_per_nm2": 0.93, "r²SCAN": {"site_without_the_guest": {"neighbours": "8 Al at a mean 2.51 Å, 1 Cu at a mean 2.43 Å and 3 O at a mean 3.39 Å", "Voronoi_volume_A3": 12.6}, "guest_to_neighbours_A": {"Al": [2.36, 2.37, 2.4, 2.42, 2.44, 2.53, 2.58, 2.59], "Cu": [2.45], "O": [3.17, 3.2, 3.83]}, "guest_Voronoi_volume_A3": 11.8, "largest_move_of_the_host_A": 0.11, "segregation_energy_eV": -0.28}}, {"form": "in place of Cu, 2.4 Å from the plane (the tightest site)", "such_places_per_nm2": 0.93, "r²SCAN": {"site_without_the_guest": {"neighbours": "1 Cu at a mean 2.30 Å, 8 Al at a mean 2.48 Å and 2 O at a mean 3.10 Å", "Voronoi_volume_A3": 11.6}, "guest_to_neighbours_A": {"Al": [2.27, 2.29, 2.42, 2.43, 2.44, 2.47, 2.47, 2.62], "Cu": [2.31], "O": [3.08, 3.16]}, "guest_Voronoi_volume_A3": 11.1, "largest_move_of_the_host_A": 0.17, "guest_Bader_charge_e": -4.02, "segregation_energy_eV": -0.22}}, {"form": "in place of Cu, 2.3 Å from the plane", "such_places_per_nm2": 0.93, "r²SCAN": {"site_without_the_guest": {"neighbours": "1 Cu at a mean 2.37 Å, 7 Al at a mean 2.46 Å and 3 O at a mean 3.41 Å", "Voronoi_volume_A3": 12.9}, "guest_to_neighbours_A": {"Al": [2.29, 2.33, 2.38, 2.42, 2.42, 2.46, 2.47], "Cu": [2.37]}, "guest_Voronoi_volume_A3": 11.8, "largest_move_of_the_host_A": 0.23, "guest_Bader_charge_e": -3.6, "segregation_energy_eV": -0.11}}, {"form": "in place of Cu, 2.1 Å from the plane", "such_places_per_nm2": 0.93, "r²SCAN": {"site_without_the_guest": {"neighbours": "7 Al at a mean 2.58 Å, 1 Cu at a mean 2.49 Å and 4 O at a mean 3.64 Å", "Voronoi_volume_A3": 15.2}, "guest_to_neighbours_A": {"Al": [2.35, 2.39, 2.4, 2.47, 2.51, 2.62, 2.69], "Cu": [2.49]}, "guest_Voronoi_volume_A3": 13.9, "largest_move_of_the_host_A": 0.19, "guest_Bader_charge_e": -2.7, "segregation_energy_eV": 0.05}}, {"form": "in place of Cu, 1.9 Å from the plane (the roomiest site)", "such_places_per_nm2": 0.93, "r²SCAN": {"site_without_the_guest": {"neighbours": "8 Al at a mean 2.65 Å, 1 Cu at a mean 2.55 Å and 3 O at a mean 3.52 Å", "Voronoi_volume_A3": 15.7}, "guest_to_neighbours_A": {"Al": [2.39, 2.57, 2.58, 2.58, 2.59, 2.6, 2.62, 2.63], "Cu": [2.54], "O": [3.23, 3.64, 3.76, 3.94]}, "guest_Voronoi_volume_A3": 14.4, "largest_move_of_the_host_A": 0.53, "segregation_energy_eV": 0.06}}, {"form": "in place of Cu, 1.9 Å from the plane", "such_places_per_nm2": 0.93, "r²SCAN": {"site_without_the_guest": {"neighbours": "7 Al at a mean 2.59 Å and 1 Cu at a mean 2.58 Å", "Voronoi_volume_A3": 15.6}, "guest_to_neighbours_A": {"Al": [2.44, 2.46, 2.48, 2.49, 2.56, 2.59, 2.71, 2.99], "Cu": [2.6]}, "guest_Voronoi_volume_A3": 14.5, "largest_move_of_the_host_A": 0.5, "guest_Bader_charge_e": -2.38, "segregation_energy_eV": 0.09}}], "lowest_form": {"segregation_energy_eV": {"r²SCAN": -0.28, "PBEsol": -0.26, "RPBE": -0.28}, "agreement": "The methods agree on the sign. In r²SCAN, PBEsol and RPBE the interface binds the guest. They span 0.02 eV, or 7% of the largest."}, "cohesion": {"method": "The cell is parted between its two materials by 13 Å of vacuum, with a dipole correction, and relaxed. The change in the work of separation is the guest's energy on the faces less that in its lowest form at the interface (Rice and Wang's measure), so a positive one strengthens it and a negative one embrittles it. This is ideal brittle parting, with no plasticity, and it matters only as far as the guest gathers there. r²SCAN relaxed 2 of the potential's forms on the faces. The two materials stay joined at the cell's second interface.", "lab_check": "This sort missed its lab check, of the sign of a guest's effect on adhesion. With the guest in the lowest form that counted on either face, r²SCAN (in some cases r²SCAN+rVV10) had the right sign in 12 of 13 cases where it lowers a measured adhesion, and in 6 of 11 where it raises one (3 of 11 before we found values on oxides' faces unsound, and stopped counting them). With the guest kept on the wire's face those were 9 of 13 and 9 of 11. Most of the measurements are loose, and a bare face can be far more reactive than a real one.", "doubts": ["The bare oxygen-rich face is far more reactive than a real one, and the lowest way of pairing its oxygens wasn't searched for.", "Some of these results are doubtful; see the notes after them."], "with_the_guest_on_the_face_of_the_wire": {"form": "in place of Cu, 1.1 Å beneath the outermost plane of the face of CuAl2", "r²SCAN": {"site_without_the_guest": {"neighbours": "8 Al at a mean 2.52 Å and 1 Cu at a mean 2.49 Å", "Voronoi_volume_A3": 13.5}, "guest_to_neighbours_A": {"Al": [2.39, 2.4, 2.4, 2.4, 2.51, 2.52, 2.53, 2.53], "Cu": [2.46]}, "guest_Voronoi_volume_A3": 12.3, "largest_move_of_the_host_A": 0.11, "change_in_work_function_eV": 0.01, "segregation_energy_eV": -0.12}, "change_in_work_of_separation_eV_per_guest": {"r²SCAN": 0.16, "PBEsol": 0.15, "RPBE": 0.14}, "at_this_coverage": {"r²SCAN": {"J_m2": 0.02, "percent_of_the_clean_work": 0.4}}, "agreement": "The methods agree on the sign. In r²SCAN, PBEsol and RPBE it raises the work of this parting, which may not be the easiest. They span 0.02 eV, or 12% of the largest."}, "with_the_guest_on_the_face_of_the_other_material": "No value is given. That parting may be the easier one.", "notes_on_the_results": {"doubts": ["In r²SCAN, PBEsol and RPBE, on the faces, the cell without the guest is magnetic, and the guest can change its moments.", "The clean CuAl2 parts more easily within itself, so this isn't where the joint would break, and its own atoms may also gain by staying on the other face.", "So its faces are metastable, and the value of a guest that disturbs them is unsure by up to about 2.6 eV."]}}, "structure": {"about": "The lowest form at the interface, relaxed in r²SCAN, in Å, from the guest outwards. The interface is normal to z.", "cell": [[6.001, 6.001, 0.0], [-12.001, 6.001, 0.0], [0.117, 0.661, 22.618]], "atoms": "Ni 0.00 0.00 0.00; Al -0.43 1.34 1.89; Al 1.37 -1.66 0.98; Al -1.14 -1.73 -1.21; Al 2.01 0.91 0.99; Al -1.51 -1.22 1.48; Cu -0.14 0.29 -2.43; Al 2.02 -0.56 -1.42; Al -1.99 1.29 -1.02; Al 0.76 2.25 -1.03; O -1.44 0.10 2.82; O 1.20 1.23 2.69; O -0.97 -2.63 2.61; Al 0.88 -3.67 -1.18; O 1.51 -2.82 2.44; Al -1.31 3.61 1.37; Al 0.81 -1.75 -3.60; Cu 3.00 -2.79 -0.23; Cu -3.22 -2.61 0.33; Al -2.21 -0.61 -3.54; Al 1.85 1.30 -3.58; Al -4.05 -0.55 -1.11; Al 3.90 1.40 -1.01; Al 4.02 -0.99 1.17; Al -1.07 2.33 -3.61; Si 0.34 -2.80 3.58; Cu -3.16 3.35 -0.10; Al -1.10 4.37 -1.19; Si -2.72 0.50 3.75; Cu 2.88 -2.67 -2.52; Cu -3.20 -2.68 -2.21; O -3.89 0.75 2.61; Si 2.24 1.49 3.93; O 0.39 -1.56 4.58; Cu -0.18 0.33 -4.94; Al 1.87 -4.43 1.31; Al -4.65 -0.82 1.66; Al 4.39 1.81 1.77; Al -4.44 2.09 1.46; Al -1.12 -3.65 -3.47; O 3.71 1.31 3.34; Cu -3.08 3.33 -2.46; Al 3.83 -0.60 -3.60; Al 4.96 -1.70 -1.26; O -2.46 1.86 4.54; O 1.97 0.46 5.13; Al -4.07 1.30 -3.60; O -2.94 -0.71 4.77; O 1.92 2.96 4.52; O 4.65 -2.40 2.41; O -2.20 4.64 2.69; Al -5.12 2.43 -1.32; Cu 5.88 0.43 0.27; Si 1.18 -0.78 5.77; Cu -6.00 0.55 0.11; O 0.47 -4.20 4.34; Al 4.56 -3.84 1.19; Al -1.05 -1.86 -5.71; Al 1.93 -0.62 -5.81; Cu -3.14 -2.70 -4.66; Al 1.94 -4.79 -3.52; Cu 2.91 -2.65 -4.88; Al 3.83 -4.80 -1.37; Cu 5.86 0.34 -2.30; Al 0.75 2.48 -5.87; Al -3.74 4.93 1.71; Si -1.09 5.07 3.82; Al -2.27 1.27 -5.94; Al -5.23 -1.75 -3.45; O -1.05 4.01 5.04; O -4.77 3.61 2.64; Cu -6.09 0.35 -2.36; O -5.69 -1.05 3.06; Cu -3.11 3.37 -4.85; Si -1.97 2.87 5.70; Al -2.14 5.36 -3.64; Si -3.42 -2.04 5.58; O 0.12 -0.27 6.86; Al 0.99 -3.80 -5.76; O 2.24 -1.81 6.37; O 5.71 -0.71 4.11; Al 4.94 -3.58 -3.63; Al -4.19 -0.73 -5.75; Si 5.85 -2.19 3.51; O -1.13 2.06 6.80; Al 3.87 1.33 -5.98; O -2.20 -2.83 6.30; Cu 5.85 0.32 -4.75; Al -1.15 4.42 -6.11; Cu 0.12 -0.68 -7.69; Cu -6.17 0.37 -4.81; Si -0.51 0.93 7.76; Al 4.81 -1.60 -5.99; Al 6.87 -1.67 -3.62; Al 7.84 -0.67 -1.16; O -3.27 3.58 6.31; O 4.99 0.76 6.22; Si 6.14 0.44 5.15; O -4.46 -1.56 6.69; Al -5.19 2.47 -5.84; O -6.20 2.72 4.70; Cu -3.17 -2.67 -7.13; Al 2.12 0.60 -8.09; Si 3.11 -2.73 7.37; Al -0.17 -3.11 -7.86; Al 3.79 -4.66 -5.99; O 3.92 -3.83 6.49; Cu -1.74 0.91 -8.28; Si 4.32 1.89 7.17; Cu -3.15 3.23 -7.35; O 3.13 1.13 7.96; O -5.86 0.72 6.39; O -7.54 0.52 4.42; O -1.70 0.31 8.67; O 0.65 1.60 8.68; O -0.56 -3.55 8.19; Si -6.94 1.54 5.53; Al -3.75 -0.32 -8.27; Si -5.30 -0.40 7.43; O 2.06 -3.43 8.40; Al 2.07 -2.14 -8.83; O 4.13 -1.78 8.18; Cu 5.80 0.39 -7.33; Si -4.02 4.84 6.98; Cu 1.99 -4.55 -8.01; O -4.33 0.42 8.42; O -0.52 4.82 8.17; Cu -6.07 0.67 -7.29; O 7.48 -0.08 5.89; Al 1.23 3.18 -8.90; Si 2.17 1.44 9.23; Si 0.65 -3.13 9.14; Al -1.39 3.30 -9.05; Cu 0.24 0.99 -9.68; O 0.54 -1.61 9.62; Cu 4.03 1.75 -8.73; Al -1.37 -1.38 -9.63; Cu 4.19 -3.40 -8.23; Si -3.10 0.44 9.46; Al 7.77 -0.71 -6.23; Al 4.45 -0.85 -9.01; O -3.02 5.63 7.96; Cu 6.26 -2.23 -7.85; O 6.71 -1.83 7.69; O 2.15 0.27 10.36; Si 5.60 -1.71 8.85; O 2.85 2.76 9.86; Si -1.80 5.36 9.01; O -1.61 2.30 -10.52; O -3.14 1.83 10.27; O -0.27 -0.68 -10.92; Al -5.31 1.89 -9.44; Si 1.05 -0.78 10.93; O 1.42 2.67 -10.61; O 1.61 -2.51 -10.62; O -3.32 -0.74 10.51; Cu -5.99 -0.71 -9.28; O -1.99 -2.83 -10.54; O -2.40 4.31 10.07; Al -4.15 4.46 -9.46; O 5.94 -0.30 9.59; O 0.59 -3.97 10.57; Al 1.96 -4.43 -10.53; Al -8.20 -0.19 -8.28; O -4.15 2.91 -10.56; O 4.79 -0.41 -10.69; Si -3.19 -2.23 11.13; O 5.74 -2.91 9.90; Si -2.74 3.13 11.11; O -7.27 0.69 9.70; O 3.53 -3.62 11.22; O -6.12 0.90 -10.70; Si 6.15 0.46 10.99; Si -7.03 1.92 10.72; O 7.44 -0.36 -10.78"}, "run_times": ["relaxations with the learned potential PET-MAD, which propose the guest's sites, 3 runs (96 to 175 atoms): 87 to 598 s each on 16 vCPUs (AMD EPYC).", "r²SCAN relaxation, 6 runs (96 to 175 atoms): 90 to 439 s each on 8 vCPUs (AMD EPYC, Intel Xeon).", "r²SCAN single point, with a search for lower electronic states, in the DFT code (96 atoms): 303 s on 8 vCPUs (AMD EPYC).", "r²SCAN single point, with a search for lower electronic states, in the DFT code (96 atoms): 324 s on 16 vCPUs (Intel Xeon).", "PBEsol stresses of the perfect crystal, for its lattice, in the DFT code (6 atoms): 51 s on 16 vCPUs (AMD EPYC).", "PBEsol single point, with a search for lower electronic states, in the DFT code, 2 runs (96 atoms): 140 to 160 s each on 8 vCPUs (AMD EPYC).", "RPBE stresses of the perfect crystal, for its lattice, in the DFT code (6 atoms): 49 s on 16 vCPUs (AMD EPYC).", "RPBE single point, with a search for lower electronic states, in the DFT code, 2 runs (96 atoms): 136 to 163 s each on 8 vCPUs (AMD EPYC).", "r²SCAN relaxation, 6 runs (175 atoms): 284 to 880 s each on 16 vCPUs (AMD EPYC, Intel Xeon, Intel Xeon 6975P-C).", "r²SCAN single point, with a search for lower electronic states, in the DFT code, 10 runs (175 atoms): 31 to 144 s each on one H100.", "PBEsol single point, with a search for lower electronic states, in the DFT code, 2 runs (175 atoms): 26 to 63 s each on one H100.", "PBEsol single point, with a search for lower electronic states, in the DFT code, 2 runs (175 atoms): 20 to 58 s each on one H200.", "RPBE single point, with a search for lower electronic states, in the DFT code, 3 runs (175 atoms): 30 to 66 s each on one H100.", "r²SCAN relaxation (175 atoms): 36 s on one H200.", "r²SCAN relaxation, 3 runs (175 atoms): 30 to 36 s each on one H100.", "RPBE single point, with a search for lower electronic states, in the DFT code (175 atoms): 57 s on one H200."]}